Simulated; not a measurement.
{"formula": "YFeCuSi2", "space_group": "I-4m2", "property": "Bader charges", "method": {"name": "r²SCAN, with Bader's analysis of the density", "program": "our DFT code", "known_error": "In our tests on over 100 crystals, our DFT code's and VASP's mean charges of an element differed by 0.01 e in the median, and by about 0.3 e at most, in perchlorates, where our DFT code's match a calculation with all the electrons."}, "notes": ["A Bader charge is not an oxidation state: in a salt it's usually smaller, and in an alloy it also counts how the atoms share the space.", "Our own script averages the atoms' charges, and gives any maximum of the density on a bond between two like atoms of a non-metal or metalloid to those atoms.", "Electrons between the atoms, as in an electride, count as an atom's unless the density has a maximum there.", "The remaining notes are on the crystal's structure and ground state.", "r²SCAN puts the magnetic metals Cr, Fe and Co too low in energy beside many of their compounds, so one that has been made can seem unstable, most of all where that element is among its competing phases.", "r²SCAN can give a metal moments that are too large, or that the real one lacks, and can choose the wrong order."], "structure": {"cell": {"a": 3.986, "c": 9.792}, "sites": [["Y", "2a", 0, 0, 0], ["Fe", "2c", 0, 0.5, 0.25], ["Cu", "2d", 0, 0.5, 0.75], ["Si", "4e", 0, 0, 0.3764]], "relaxed_in": "r²SCAN", "starting_structure": "a calculated one from the Open Quantum Materials Database"}, "values": {"mean_charges_e": {"Y": 1.7, "Fe": -0.17, "Cu": -0.41, "Si": -0.56}, "mean_basin_volumes_Å3": {"Y": 14.8, "Fe": 13.9, "Cu": 14.0, "Si": 17.6}}, "ground_state": {"method": "r²SCAN", "program": "our DFT code", "energy_above_hull_meV_per_atom": 22, "magnetic_order": "antiferromagnetic"}, "run_times": {"this_property": ["Our DFT code, r²SCAN single point with Bader charges (10 atoms, 560 k-points, spin-polarised): 51 s on 16 vCPUs (AMD EPYC)."]}}